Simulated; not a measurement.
{"kind": "a ferroelectric domain wall in a random alloy", "material": "Hf₀.₉₈₂Si₀.₀₁₈O₂", "phase": "the polar orthorhombic phase (Pca2₁), with its long axis a, its polar and spacer layers of oxygen stacked along b, and its polar axis c. Its non-polar parent is taken as the cubic fluorite", "condition": "on its own relaxed lattice", "wall": "180° wall on (010), with the tetragonal pattern reversed and the polar layers in register, which is locally Pbca", "domains": "B is A under the operation (a,b,−c) about a cation's site of the cubic fluorite. The tetragonal pattern is the oxygen columns' alternating shift along a.", "route": "As the wall moves, the threefold oxygens pass through the cations' plane, into the next tetrahedron along c. A layer that is half switched shears towards the monoclinic phase, and isn't counted as a form of this wall.", "method": "Plane-wave PAW DFT at 0 K, with no applied field and no zero-point energy, in the DFT code, whose builds are named with the runs below. The main method is r²SCAN+rVV10, on whose forces the structures were relaxed. The periodic cell has 168 sites and two walls, and is 35 Å long. It holds one random arrangement (number 2), with the guests spread evenly over the planes, and its lattice is the single domain's, relaxed in the host's shape. The wall's energy is the mean of four walls, from two cells in which the domains have changed places, so that the alloy's local preference for either domain cancels. One wall was then put at four places, 5.0 Å apart, which climbing elastic bands join. The learned potential PET-MAD proposed starts and steps. It relaxed 6 shaken copies of each single domain, 11 of each place of the wall and several starting paths for each band, and DFT tried the lowest. A copy of a single domain in which a row had reversed wasn't counted, though in a rich alloy one can be lower. The values in r²SCAN, PBEsol, LDA and HSE06 are single points on the main method's structures, stretched as each one's lattice of the pure host is, which tend to agree better than separate relaxations would. In a rich alloy the pure host's stretch leaves the other methods under stress. The DFT code's energies are on a shifted 2×2×1 k-mesh, at a cutoff of 540 eV (510 in HSE06). Its search for lower electronic states was on for each of those points, which were closed shells, without spin.", "numerical_checks": "One arrangement in a small cell is only a sample. Along one series of AlScN the wall's energy strayed from a smooth trend by up to about 20%. Barriers hold only for the cell that is named, since in AlN eight lone defects' effects on one changed by 100% of their mean size, on average, in a cell of twice the area.", "series": ["The 180° wall on (010), with the tetragonal pattern reversed and the polar layers in register, which is locally Pbca, moving so that the threefold oxygens pass through the cations' plane, into the next tetrahedron along c, in HfO₂ alloyed with Si, in arrangement 2, changing the share of its Hf that is replaced", "The 180° wall on (010), with the tetragonal pattern reversed and the polar layers in register, which is locally Pbca, moving so that the threefold oxygens pass through the cations' plane, into the next tetrahedron along c, in HfO₂ with about 2% of its Hf replaced, in arrangement 2, changing the guests"], "lab_check": "No measured wall energy, barrier or binding energy was found for HfO₂ or ZrO₂, so these values are unchecked. Of the first twelve 180° walls calculated in Hf₀.₅Zr₀.₅O₂, the main method's lowest is the one that is locally Pbca, which is the one that has been imaged (PMC8814215). That is a weak test, since earlier calculations agree. A preprint's line scans find more La at two of HfO₂'s walls than in the domains (arXiv:2603.15041), and our mark, set beforehand, was that La paired with a vacancy binds by over 0.05 eV at more than half of the walls. It does so at four of the six that were calculated, one of them by only 0.07 eV, and the other two give no binding, since the vacancy hops. That too is weak, as it tests only a sign, and our rule for telling a hop was settled after those runs.", "doubts": ["Some of these results are doubtful; see the notes after them."], "wall_energy_mJ_per_m2": {"r²SCAN+rVV10": -28, "r²SCAN": -15, "PBEsol": -23, "LDA": -33, "HSE06": -8}, "agreement": "The methods agree on the sign of the wall's energy, and span 76% of the largest value.", "frame": "The wall lies in the xy plane, with the domain A above it and B below, and a step moves it upwards, so that B grows. From the non-polar parent, A's cations are shifted against its anions towards +x, and B's towards −x, and at a 90° wall both towards +z as well. A row is a line of atoms along x.", "steps": [{"band": 2, "cations_beside_the_oxygens_that_move": {"Hf": 8}, "barrier_upwards_and_downwards_eV": {"r²SCAN+rVV10": [0.829, 0.891], "r²SCAN": [0.858, 0.925], "PBEsol": [0.811, 0.863], "LDA": [0.845, 0.89], "HSE06": [0.934, 1.001]}}, {"band": 3, "cations_beside_the_oxygens_that_move": {"Hf": 8}, "barrier_upwards_and_downwards_eV": {"r²SCAN+rVV10": [0.824, 0.834], "r²SCAN": [0.853, 0.864], "PBEsol": [0.808, 0.817], "LDA": [0.842, 0.85], "HSE06": [0.929, 0.94]}}], "in_r²SCAN+rVV10": {"lattice_Å": {"a": 5.241, "b": 5.007, "c": 5.038}, "shift_between_the_domains_as_a_share_of_the_pure_host's": 1.028, "wall's_area_in_the_cell_Å2": 52.8, "pure_host's_wall_energy_mJ_per_m2": -39, "bonds_and_charges": {"about": "An ion's neighbours are the counter-ions within 1.27 times the mean of its three shortest bonds.", "in_a_single_domain": {"O": {"least_and_most_Bader_charge": [-1.52, -1.29]}, "Hf": {"ions_by_number_of_neighbours": {"6": 2, "7": 53}, "shortest_mean_longest_bond_Å": [1.963, 2.143, 2.406], "least_and_most_Bader_charge": [2.72, 2.74]}, "Si": {"ions_by_number_of_neighbours": {"6": 1}, "shortest_mean_longest_bond_Å": [1.751, 1.858, 2.119], "least_and_most_Bader_charge": [3.29, 3.29]}}, "within_2.9_Å_of_the_walls": {"O": {"least_and_most_Bader_charge": [-1.51, -1.35]}, "Hf": {"ions_by_number_of_neighbours": {"7": 16}, "shortest_mean_longest_bond_Å": [1.989, 2.143, 2.302], "least_and_most_Bader_charge": [2.73, 2.74]}}}, "about_the_shift_between_the_domains": "It's the oxygens' travel on this route, which grows as the polar distortion weakens."}, "gap_on_the_k-mesh,_which_misses_Γ,_in_a_single_domain_and_with_the_walls_eV": {"r²SCAN+rVV10": [4.97, 4.83], "HSE06": [6.1, 5.95]}, "structure_in_r²SCAN+rVV10": {"about": "The atoms within 2.9 Å of the plane where the domains were joined, in Å.", "cell": [[5.038, 5.241, 0.0], [-5.038, 5.241, 0.0], [0.161, 0.036, 34.981]], "atoms": ["O -0.565 2.000 -2.414", "O -3.090 5.859 -2.101", "O -0.456 4.480 -2.887", "O 1.753 3.215 -2.890", "O -0.682 7.120 -2.160", "O -3.125 0.677 -2.088", "O -5.762 4.527 -2.866", "O -3.262 3.271 -2.808", "Hf 0.057 0.200 -1.266", "Hf 2.553 2.442 -1.174", "Hf 0.068 5.434 -1.141", "Hf -2.453 2.463 -1.181", "O 1.305 1.397 0.190", "O -1.209 6.509 0.218", "O 1.281 3.888 -0.236", "O 3.800 3.997 -0.261", "O 1.320 6.638 0.213", "O -1.180 1.274 0.096", "O -3.767 3.891 -0.249", "O -1.239 4.001 -0.263", "Hf 0.017 2.822 1.135", "Hf -2.519 5.081 1.121", "Hf 0.010 8.071 1.126", "Hf 2.550 5.079 1.109", "O 0.659 1.972 2.852", "O -1.874 5.927 2.853", "O 0.672 4.595 2.079", "O 3.180 3.317 2.086", "O 0.649 7.214 2.855", "O -1.843 0.709 2.818", "O -4.377 4.597 2.087", "O -1.857 3.307 2.070"]}, "notes_on_the_results": {"doubts": ["Band 1 has more humps than its images resolve, so a lower form or path may have been missed."]}, "run_times": ["r²SCAN+rVV10 relaxation of the unit cell, with starts or steps proposed by the learned potential PET-MAD, and its Berry phases (12 atoms): 73 s on 8 vCPUs (AMD EPYC).", "r²SCAN+rVV10 relaxations and elastic bands of a clean wall in the DFT code, with starts or steps proposed by the learned potential PET-MAD (84 atoms): 2,595 s on 8 vCPUs (AMD EPYC).", "r²SCAN+rVV10 single points, with a search for lower electronic states (84 atoms): 558 s on 8 vCPUs (AMD EPYC).", "r²SCAN+rVV10 relaxations of the alloy's two single domains, in the DFT code, with starts or steps proposed by the learned potential PET-MAD (168 atoms): 925 s on 16 vCPUs (AMD EPYC).", "r²SCAN+rVV10 relaxations of the alloy with the wall at one place, in the DFT code, with starts or steps proposed by the learned potential PET-MAD, 5 runs (168 atoms): 188 to 476 s each on 16 vCPUs (AMD EPYC).", "r²SCAN+rVV10 elastic bands of one step of the wall, in the DFT code, with starts or steps proposed by the learned potential PET-MAD, 3 runs (168 atoms): 2,778 to 3,346 s each on 16 vCPUs (Intel Xeon).", "r²SCAN+rVV10 single points, with a search for lower electronic states (168 atoms): 4,999 s on 16 vCPUs (Intel Xeon).", "r²SCAN relaxation of the unit cell, with starts or steps proposed by the learned potential PET-MAD, and its Berry phases (12 atoms): 61 s on 8 vCPUs (AMD EPYC).", "r²SCAN single points, with a search for lower electronic states (168 atoms): 2,329 s on 16 vCPUs (Intel Xeon 6975P-C).", "PBEsol relaxation of the unit cell, with starts or steps proposed by the learned potential PET-MAD, and its Berry phases (12 atoms): 63 s on 8 vCPUs (AMD EPYC).", "PBEsol single points, with a search for lower electronic states (168 atoms): 477 s on 16 vCPUs (Intel Xeon).", "LDA relaxation of the unit cell, with starts or steps proposed by the learned potential PET-MAD, and its Berry phases (12 atoms): 55 s on 8 vCPUs (AMD EPYC).", "LDA single points, with a search for lower electronic states (168 atoms): 1,283 s on 16 vCPUs (Intel Xeon).", "HSE06 relaxation of the unit cell, with starts or steps proposed by the learned potential PET-MAD (12 atoms): 63 s on 8 vCPUs (AMD EPYC).", "HSE06 single points, with a search for lower electronic states (168 atoms): 25,278 s on 16 vCPUs (Intel Xeon Platinum 8488C)."]}